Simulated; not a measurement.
{"formula": "TbBi2O4Br", "space_group": "P4/mmm", "property": "elastic stiffness", "method": {"name": "r²SCAN, from the stresses under strains of about 1% with the atoms relaxed, at 0 K", "program": "our DFT code", "known_error": "In our tests of r²SCAN on semiconductors and insulators without moments, the bulk modulus was typically 6% from the measured one (167 crystals), and the shear modulus 4%, mostly too high (57)."}, "notes": ["The constants are the independent ones, in Voigt's notation, with x along a and y in the plane of a and b.", "The first three moduli are a polycrystal's, as Hill's means of Reuss's and Voigt's bounds, and they give the sound speeds and the Debye temperature. The hydrostatic bulk modulus is a single crystal's, in the limit of zero pressure. The minimum conductivity is Cahill's estimate of what vibrations alone would carry in the same solid fully disordered, at high temperature, and isn't the crystal's.", "An elastically stable crystal can still have unstable vibrations.", "With 4f held in the core, any softening from those electrons' order or their response to a strain is left out. In our tests on 19 such crystals of trivalent lanthanides, eight of them elements, the bulk modulus was typically 4% from the measured one.", "The values leave out spin–orbit coupling.", "The remaining notes are on the crystal's structure and ground state.", "Tb is calculated as trivalent, with its 4f electrons held in the core, so their moment and levels are left out. Its PAW file is pslibrary's, regenerated with an added f projector that was set by agreement with VASP.", "Tb's filled 4f level can really lie above the anions' bands, and narrow the gap greatly.", "The gap in r²SCAN is typically 20 to 30% too narrow, by our tests.", "With spin–orbit coupling a gap in r²SCAN is usually too narrow, so it needn't be nearer the real one than the gap without.", "The ground state's values with spin–orbit coupling are our DFT code's without it, plus the changes that VASP finds in r²SCAN, since our DFT code can't add it with our PAW files that hold 4f electrons in the core."], "caution": "The crystal's structure or ground state is in some doubt; see the notes after the results.", "structure": {"cell": {"a": 3.886, "c": 9.265}, "sites": [["Tb", "1a", 0, 0, 0], ["Bi", "2h", 0.5, 0.5, 0.2683], ["O", "4i", 0, 0.5, 0.1497], ["Br", "1b", 0, 0, 0.5]], "relaxed_in": "r²SCAN", "starting_structure": "a measured one from the Crystallography Open Database"}, "values": {"bulk_modulus_GPa": 74.6, "shear_modulus_GPa": 41.6, "young_modulus_GPa": 105, "poisson_ratio": 0.27, "elastically_stable": true, "elastic_constants_GPa": {"C11": 174, "C12": 91.7, "C13": 32.6, "C33": 83.6, "C44": 26.5, "C66": 87.2}, "density_g_per_cm3": 8.55, "hydrostatic_bulk_modulus_GPa": 66.4, "bulk_modulus_bounds_GPa": [66.4, 82.9], "shear_modulus_bounds_GPa": [36.8, 46.4], "universal_anisotropy_index": 1.5, "bulk_over_shear_modulus": 1.79, "young_moduli_along_x_y_z_GPa": [123, 123, 75.6], "linear_compressibilities_along_x_y_z_per_TPa": [2.54, 2.54, 9.98], "longitudinal_sound_speed_km_per_s": 3.9, "transverse_sound_speed_km_per_s": 2.21, "mean_sound_speed_km_per_s": 2.45, "debye_temperature_K": 281, "minimum_lattice_thermal_conductivity_W_per_m_K": 0.69}, "ground_state": {"method": "r²SCAN", "program": "our DFT code", "energy_above_hull_meV_per_atom": 0, "magnetic_order_without_4f_moments": "none"}, "notes_on_the_results": {"notes": ["The remaining notes are on the crystal's structure and ground state.", "The ground state's band edges weren't searched for again with spin–orbit coupling, so its gap with that may be too wide."]}, "run_times": {"this_property": ["Our DFT code, r²SCAN relaxation in a fixed cell for the elastic constants, 5 runs (8 atoms, 128 k-points): from 4 s (1 step) to 19 s (4 steps) on 4 vCPUs, summing to 76 s."]}}